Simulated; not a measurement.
{"formula": "MnRhPd2", "space_group": "P4/mmm", "property": "altermagnetism and spin splitting", "method": {"name": "r²SCAN", "program": "dft", "known_error": "Its classing of a given order agreed with a second analysis for all 137 antiferromagnets in our tests, so it is as sure as the calculated order and structure."}, "notes": ["The remaining notes are on the crystal's structure and ground state.", "r²SCAN can give a metal moments that are too large, or that the real one lacks, and can choose the wrong order."], "structure": {"cell": {"a": 3.855, "c": 3.893}, "sites": [["Mn", "1a", 0, 0, 0], ["Rh", "1c", 0.5, 0.5, 0], ["Pd", "2e", 0, 0.5, 0.5]], "relaxed_in": "r²SCAN", "starting_structure": "a calculated one from the Alexandria database"}, "values": {"is_altermagnet": false, "largest_spin_moment_within_a_sphere_μB": 4.06}, "ground_state": {"method": "r²SCAN", "program": "dft", "energy_above_hull_meV_per_atom": 100, "magnetic_order": "antiferromagnetic"}, "notes_on_the_results": {"notes": ["In the calculated order, spins are parallel out to 3.86 Å, and opposed in all of the Mn–Mn pairs at 3.89 Å and in none at 5.45 Å. The real crystal's pattern can be another.", "It isn't an altermagnet, since a translation takes one spin's atoms to the other's, which makes the two spins' bands the same at every k-point. None of the orders that were searched is one."]}}